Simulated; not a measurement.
{"formula": "Sr3In2Sn4", "space_group": "C2/m", "property": "optical response and colour of a metal", "method": {"name": "r²SCAN", "program": "dft", "known_error": "In our tests on 21 metals, its reflectance near 633 nm missed the measured one by 4 percentage points in the median, but by 19 to 28 in copper, TiN and AuAl₂, and in an earlier test by 38 in VN."}, "notes": ["The spectrum is that of independent particles, without local fields or spin–orbit coupling. The free electrons' damping isn't calculated, but taken as 0.1 eV. The transitions between bands are smeared by 0.1 eV, and their lifetimes, which would smooth peaks and dips, are left out.", "A reflectance is a flat surface's at normal incidence, and the colour is that of its mirror reflection in daylight. They and ε are means over polarisations. The film is free-standing and has that mean ε, and the sunlight is AM1.5G. The sphere is far smaller than the wavelength, and a value for a range is a mean over photon energy.", "The lowest plasmon is taken as the first energy at which ε₁ rises through zero with an ε₂ under 2, or under 5 if that zero is sharp. The strongest peak of energy loss can lie far higher. Over 8 eV ε₁ often grazes zero, so the plasmon can be many eV wide, and another zero could have counted. Its energy hasn't been tested against measurement."], "values": {"unscreened_plasma_energy_of_free_electrons_eV": 2.83, "least_unscreened_plasma_energy_over_polarisations_eV": 1.98, "polarisation_of_plasmon_and_onset": "in the direction in which the crystal conducts best", "lowest_plasmon_eV": 11.36, "interband_onset_eV": null, "reflectance_percent": {"450 nm": 49, "550 nm": 48, "633 nm": 45, "650 nm": 44}, "permittivity_at_633_nm": {"ε1": 10, "ε2": 16}, "interband_ε2": {"0.5 eV": 28, "0.75 eV": 12, "1 eV": 9.9, "1.25 eV": 11, "1.5 eV": 13, "2 eV": 16, "3 eV": 17, "5 eV": 4.9}, "colour_CIELAB": {"L*": 74, "a*": -1, "b*": -1, "C*": 2}, "sunlight_absorbed_by_an_opaque_piece_percent": 54, "daylight_through_a_10_nm_film_percent": 25, "width_of_hyperbolic_range_eV": 0.0, "absorption_of_a_small_sphere_in_water_um2_per_um3": {"400 to 700 nm": 12, "700 to 1350 nm": 6.3}, "mean_interband_ε2_from_800_to_2500_nm": 13}, "structure": {"cell": {"a": 17.736, "b": 4.63, "c": 7.726, "beta": 111.22}, "sites": [["Sr", "2a", 0, 0, 0], ["Sr", "4i", 0.1415, 0, 0.5895], ["In", "4i", 0.3338, 0, 0.0399], ["Sn", "4i", 0.2044, 0, 0.2096], ["Sn", "4i", 0.4993, 0, 0.6803]], "relaxed_in": "r²SCAN", "starting_structure": "a calculated one from the Alexandria database"}, "ground_state": {"method": "r²SCAN", "program": "dft", "energy_above_hull_meV_per_atom": 62, "magnetic_order": "none"}, "notes_on_the_results": {"notes": ["The free electrons' plasma energy is 2.83 eV (3.6 along b, 2.6 at 9° from a and 2.0 nearly perpendicular to the ab plane). The plasmon is given for light polarised in the direction in which the crystal conducts best. That polarisation's ε₁ first rises through zero at 1.07 eV, but with an ε₂ of 7.5 that is too damped to count as a plasmon. The lowest zero that is sharp, or has little loss, is the plasmon at 11.36 eV.", "Up to 8 eV, the mean ε₂ of the transitions between bands has a local peak of 18 at 2.2 eV. For light polarised in the direction in which the crystal conducts best, the ε₂ of the transitions between bands is already over 1 at 0.3 eV, the lowest energy that is looked at, so no onset is given. A clear window, in which it stays under 1 just above the plasmon, is looked for only where the plasmon lies under 5 eV.", "At 633 nm, depending on the polarisation, the reflectance runs from 42 to 48%, a contrast of 6 points.", "Between 0.5 and 5 eV, a small sphere of it in water absorbs with its most prominent peak at 1.00 eV, where its cross-section for each volume is 7.3 μm² per μm³ and ε is −2.9 + 7.3i for the polarisation that absorbs most. By 5 eV that cross-section has risen further, to 105. The sphere's plasmon needs ε₁ near −3.5 and a small ε₂.", "From 2.74 eV to 3.23 eV, ε₁ is negative for one polarisation and positive for another, and that is the widest of several such stretches. But to count as hyperbolic it has to be larger in size than ε₂ in both, and no such range is 0.05 eV wide. Within that stretch it comes nearest at 3.08 eV, where ε is −3.2 + 20i at 43° from c and 2.5 + 16i at 22° from a.", "The remaining notes are on the crystal's structure and ground state.", "Another structure of this formula, one from Alexandria in space group C2/m too but with its atoms arranged differently, lies 26 meV per atom below the crystal."]}, "run_times": {"this_property": ["r²SCAN single point with independent-particle optics (9 atoms, 240 k-points, 120-point k-mesh for the optics, 151 bands, k·p interpolation between the k-points): 69 s on 16 vCPUs (Intel Xeon)."]}}